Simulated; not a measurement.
{"material": "amorphous Ti₀.₆Sc₀.₄O₁.₈ on monolayer WS₂", "family": "amorphous insulators on monolayer channels", "design": {"channel": "WS2", "host": "Ti", "guest": "Sc", "share": 0.4, "nitrogen": 0}, "what": "one periodic stack of amorphous Ti₀.₆Sc₀.₄O₁.₈ and monolayer WS₂, with two interfaces", "formula": "Sc16Ti24W12H8O76S24", "method": "A stack is periodic, with one perfect trigonal prismatic sheet of 12 formula units between the two faces of a film of the insulator. The film was melted and quenched alone by the learned potential PET-MAD, with every mass set to 25 u, and four hydrogens on each face, which extra anions balance (two H₂O in an oxide). Restraints kept it within 21 Å, the anions apart, and each hydrogen on an anion near its face. That potential, with D3's dispersion, laid the sheet on the film and set the stack's height. Then r²SCAN+rVV10 relaxed its atoms for up to about eight steps at Γ, and r²SCAN at one other k-point lined up the sheet and the film's middle by the potentials at their atoms. The insulator's edges are medians over 6 cells of the glass alone, which PET-MAD quenched and r²SCAN relaxed. They are from PBE0 with 1/ε∞ of exact exchange, in one snapshot of PET-MAD's zero-point and 300 K vibrations. The sheet is cut from the 2H crystal, as r²SCAN+rVV10 relaxes that. Its edges are the free sheet's in HSE06, each moved as spin–orbit coupling moves r²SCAN's. The code is our DFT code, but for the crystal, the spin–orbit shifts and the glass's ε∞, which are VASP's.", "check_against_measurements": {"summary": "This method failed its check, against 20 barriers for holes by photoemission on MoS₂ and WS₂ of one or more layers. A change of insulator was 1.31 eV off (root mean square), where 0.5 was allowed and predicting no change gives 1.28. The values were 1.0 eV off, and the worst, one each of TiO₂ and ZnO, 2.5 eV. Three changes of channel on silica were 0.95 eV off, against 0.57. Six conduction edges by internal photoemission were from 0.4 eV too low to 1.4 eV too high. These figures are from before hydrogen was tethered to the anions in the melt. The channel's gap, which the barrier for electrons subtracts, is unchecked, as are the density, the permittivity and the bonds.", "properties": {}}, "caveats": ["The barriers rest on the dipoles of the film's faces, which the potential and the assumed amount of hydrogen set, and the standard errors leave that out. The potential feels no long-range field, and nothing keeps a film unpolarised. So a stack's barriers are for the film's middle, between faces whose own can differ by 2 eV. An insulator that is grown on a sheet may meet it quite differently, and its screening of the sheet's gap isn't included.", "A stack has a gap if r²SCAN gives it over 0.3 eV at its one k-point. The others are averaged in, and the mean is unsound if they are the majority.", "By our own rule, a cell is partly crystallised if its cations' strongest Bragg peak is over half a perfect crystal's. Glassy ones have 0.15 to 0.4 of it, and some lie between.", "The hybrid's gaps of these glasses can miss those of real films by about 2 eV either way. Silica's is 9.9 eV against a measured 8.9 (Afanas'ev and Stesmans, 2000).", "The quick quench leaves defects in some films, such as molecules of water, or silicon with under four anions."], "this_stack": {"electron_barrier_ev": 0.759, "hole_barrier_ev": 2.099, "r2scan_gap_at_one_k_point_ev": 2.249}, "mean_of_all_stacks": {"electron_barrier_ev": 0.622, "hole_barrier_ev": 2.236, "percent_with_a_gap": 100.0}, "partly_crystallised": false, "strongest_bragg_peak_of_the_cations": 0.216, "closest_pair_across_without_hydrogen": {"atoms": "S–O", "angstrom": 2.85}, "hydrogens_on_no_anion": 0, "oxygens_with_two_or_more_hydrogens": 0, "quench_ps": 14.4, "structure_from_learned_potential": {"lattice_angstrom": [[10.97, 0.0, 0.0], [-5.485, 9.5, 0.0], [0.0, 0.0, 22.732]], "sites_fractional": [["W", 0.1722, 0.6864, 0.0649], ["S", 0.8388, 0.3522, 0.9945], ["S", 0.8408, 0.3555, 0.1305], ["W", 0.3383, 0.0189, 0.0652], ["S", 0.007, 0.687, 0.9952], ["S", 0.0041, 0.685, 0.1328], ["W", 0.1719, 0.1855, 0.0646], ["S", 0.8374, 0.8513, 0.9959], ["S", 0.8386, 0.8529, 0.1334], ["W", 0.338, 0.518, 0.066], ["S", 0.0054, 0.1847, 0.9952], ["S", 0.0045, 0.1864, 0.1328], ["W", 0.5052, 0.8528, 0.0658], ["S", 0.1738, 0.52, 0.9963], ["S", 0.1698, 0.5183, 0.1334], ["W", 0.505, 0.3522, 0.0647], ["S", 0.1724, 0.019, 0.9958], ["S", 0.1713, 0.019, 0.1336], ["W", 0.6717, 0.6855, 0.0651], ["S", 0.3388, 0.353, 0.9963], ["S", 0.3383, 0.3512, 0.134], ["W", 0.8388, 0.0188, 0.0643], ["S", 0.503, 0.6855, 0.9986], ["S", 0.5059, 0.6861, 0.1345], ["W", 0.6725, 0.1855, 0.0637], ["S", 0.3399, 0.8533, 0.9968], ["S", 0.3382, 0.8525, 0.1341], ["W", 0.8389, 0.5202, 0.0631], ["S", 0.5048, 0.185, 0.9961], ["S", 0.507, 0.1862, 0.1331], ["W", 0.0054, 0.8526, 0.0645], ["S", 0.6705, 0.5196, 0.9956], ["S", 0.6732, 0.5188, 0.1329], ["W", 0.0057, 0.352, 0.0635], ["S", 0.6712, 0.0172, 0.9957], ["S", 0.6734, 0.0204, 0.133], ["Sc", 0.8604, 0.294, 0.5754], ["Sc", 0.2369, 0.6922, 0.3736], ["O", 0.0667, 0.147, 0.6231], ["O", 0.0138, 0.733, 0.8416], ["O", 0.7322, 0.2248, 0.2352], ["O", 0.7522, 0.9902, 0.2954], ["O", 0.702, 0.6281, 0.6499], ["O", 0.0883, 0.0261, 0.8201], ["O", 0.7652, 0.4375, 0.4506], ["Ti", 0.6774, 0.615, 0.5751], ["O", 0.8902, 0.0273, 0.7345], ["O", 0.5979, 0.6967, 0.886], ["O", 0.9671, 0.7927, 0.7408], ["Ti", 0.4797, 0.7349, 0.6979], ["O", 0.5854, 0.414, 0.5496], ["Ti", 0.8914, 0.3651, 0.4229], ["O", 0.3596, 0.5303, 0.6794], ["O", 0.6448, 0.2109, 0.5436], ["O", 0.7655, 0.7939, 0.5403], ["Ti", 0.1407, 0.3489, 0.3497], ["Ti", 0.4026, 0.8092, 0.8188], ["O", 0.3268, 0.3776, 0.3582], ["Ti", 0.0864, 0.1818, 0.4759], ["O", 0.1891, 0.5168, 0.3262], ["O", 0.621, 0.0983, 0.3448], ["O", 0.865, 0.6295, 0.5555], ["O", 0.0201, 0.373, 0.64], ["O", 0.3552, 0.1139, 0.3459], ["O", 0.5548, 0.925, 0.8564], ["O", 0.9637, 0.2022, 0.5269], ["Ti", 0.1961, 0.0909, 0.6378], ["O", 0.493, 0.3607, 0.4293], ["O", 0.7218, 0.7162, 0.7712], ["O", 0.8763, 0.1089, 0.8438], ["Sc", 0.434, 0.0488, 0.736], ["O", 0.2416, 0.5508, 0.5746], ["O", 0.7666, 0.3515, 0.6429], ["O", 0.5513, 0.9075, 0.4299], ["Ti", 0.4287, 0.0078, 0.3751], ["O", 0.6109, 0.6815, 0.449], ["O", 0.4226, 0.4281, 0.7904], ["O", 0.1085, 0.1514, 0.3895], ["Ti", 0.6152, 0.0515, 0.4856], ["O", 0.1714, 0.5442, 0.7426], ["O", 0.0927, 0.7002, 0.306], ["Ti", 0.9663, 0.2062, 0.6767], ["Sc", 0.5296, 0.5447, 0.3813], ["O", 0.3819, 0.1564, 0.7996], ["O", 0.2708, 0.877, 0.4164], ["Ti", 0.2553, 0.4486, 0.756], ["O", 0.5721, 0.3326, 0.7119], ["O", 0.9578, 0.8868, 0.6274], ["O", 0.5021, 0.6067, 0.5611], ["O", 0.4144, 0.8534, 0.3316], ["Sc", 0.1663, 0.4827, 0.4968], ["Ti", 0.1347, 0.9162, 0.7781], ["O", 0.8617, 0.2421, 0.7378], ["Ti", 0.0192, 0.141, 0.7988], ["O", 0.1138, 0.7606, 0.5171], ["Ti", 0.6051, 0.8815, 0.3494], ["Sc", 0.8181, 0.8265, 0.6947], ["Sc", 0.486, 0.7413, 0.4982], ["O", 0.3795, 0.7802, 0.6513], ["O", 0.3158, 0.6337, 0.4479], ["O", 0.5251, 0.9152, 0.7446], ["O", 0.3545, 0.2582, 0.6239], ["Ti", 0.8071, 0.8199, 0.4593], ["O", 0.6322, 0.1951, 0.7795], ["Ti", 0.3157, 0.2133, 0.3989], ["O", 0.7929, 0.9229, 0.3972], ["O", 0.1495, 0.3387, 0.8305], ["Ti", 0.5714, 0.6072, 0.8171], ["Ti", 0.5973, 0.3216, 0.483], ["Sc", 0.1775, 0.5855, 0.653], ["O", 0.9722, 0.9887, 0.4923], ["Sc", 0.9356, 0.0166, 0.3355], ["Sc", 0.9187, 0.6506, 0.3552], ["O", 0.4359, 0.9143, 0.5339], ["O", 0.2608, 0.6868, 0.8699], ["O", 0.9664, 0.8511, 0.3158], ["O", 0.5005, 0.0843, 0.6515], ["O", 0.6765, 0.9613, 0.5365], ["O", 0.0258, 0.5858, 0.4136], ["O", 0.6428, 0.8368, 0.6597], ["O", 0.7061, 0.5669, 0.3337], ["Ti", 0.9531, 0.6158, 0.4886], ["Sc", 0.8794, 0.0059, 0.5698], ["O", 0.8051, 0.112, 0.6268], ["Ti", 0.7823, 0.1839, 0.3034], ["O", 0.966, 0.4538, 0.5127], ["O", 0.2367, 0.3424, 0.5105], ["O", 0.8593, 0.3594, 0.3458], ["Sc", 0.3369, 0.4357, 0.5917], ["Sc", 0.5598, 0.2782, 0.6218], ["O", 0.6698, 0.5007, 0.8293], ["O", 0.2855, 0.8801, 0.7887], ["Sc", 0.5581, 0.9589, 0.6122], ["O", 0.0788, 0.6952, 0.6428], ["O", 0.1336, 0.2661, 0.7281], ["Ti", 0.0374, 0.7861, 0.5931], ["O", 0.5504, 0.7066, 0.3326], ["O", 0.8672, 0.5072, 0.7556], ["O", 0.7751, 0.1894, 0.4474], ["O", 0.0597, 0.3422, 0.4253], ["O", 0.207, 0.9767, 0.5819], ["Sc", 0.7127, 0.0606, 0.7907], ["O", 0.2213, 0.0181, 0.7088], ["O", 0.4412, 0.6664, 0.7827], ["O", 0.8941, 0.7237, 0.4353], ["Ti", 0.7639, 0.3333, 0.7225], ["Ti", 0.5167, 0.3247, 0.7878], ["O", 0.489, 0.1191, 0.4522], ["Sc", 0.2874, 0.9603, 0.4988], ["Ti", 0.8535, 0.6396, 0.7929], ["O", 0.9859, 0.2169, 0.3052], ["O", 0.2484, 0.1246, 0.4698], ["H", 0.6405, 0.2052, 0.222], ["H", 0.0429, 0.8616, 0.2911], ["H", 0.0964, 0.6364, 0.2779], ["H", 0.7026, 0.6185, 0.2998], ["H", 0.1103, 0.376, 0.8584], ["H", 0.0745, 0.6963, 0.8542], ["H", 0.2711, 0.6577, 0.9086], ["H", 0.6037, 0.7886, 0.8871]]}, "structure_after_r2scan": {"lattice_angstrom": [[10.97, 0.0, 0.0], [-5.485, 9.5, 0.0], [0.0, 0.0, 22.732]], "sites_fractional": [["W", 0.0996, 0.7273, 0.067], ["S", 0.7665, 0.3939, 0.998], ["S", 0.7665, 0.3952, 0.1355], ["W", 0.2661, 0.0601, 0.0669], ["S", 0.9328, 0.7271, 0.9978], ["S", 0.9334, 0.7279, 0.1361], ["W", 0.0998, 0.227, 0.0666], ["S", 0.7655, 0.8934, 0.9977], ["S", 0.7667, 0.8941, 0.1361], ["W", 0.2661, 0.5601, 0.0674], ["S", 0.9329, 0.2272, 0.9977], ["S", 0.9341, 0.2265, 0.1356], ["W", 0.4321, 0.8934, 0.0668], ["S", 0.0992, 0.5599, 0.9984], ["S", 0.0994, 0.5604, 0.1363], ["W", 0.4329, 0.3933, 0.0676], ["S", 0.0997, 0.0603, 0.9976], ["S", 0.0994, 0.0603, 0.1359], ["W", 0.5997, 0.7268, 0.0674], ["S", 0.2672, 0.3943, 0.9979], ["S", 0.2657, 0.3932, 0.1363], ["W", 0.7663, 0.0603, 0.0669], ["S", 0.4331, 0.7269, 0.9987], ["S", 0.4328, 0.7273, 0.1363], ["W", 0.5997, 0.227, 0.0671], ["S", 0.2659, 0.8935, 0.9975], ["S", 0.266, 0.8936, 0.1361], ["W", 0.7667, 0.5608, 0.0671], ["S", 0.4331, 0.2273, 0.9981], ["S", 0.4327, 0.2262, 0.1364], ["W", 0.9329, 0.8939, 0.0667], ["S", 0.5996, 0.5591, 0.9992], ["S", 0.6, 0.5604, 0.1367], ["W", 0.9328, 0.3932, 0.0672], ["S", 0.5994, 0.0606, 0.9978], ["S", 0.5982, 0.0584, 0.1354], ["Sc", 0.8833, 0.2844, 0.5752], ["Sc", 0.2614, 0.6817, 0.3729], ["O", 0.0867, 0.1349, 0.6208], ["O", 0.032, 0.7183, 0.8412], ["O", 0.7643, 0.2297, 0.2338], ["O", 0.7762, 0.9815, 0.2937], ["O", 0.7198, 0.6133, 0.6481], ["O", 0.1067, 0.0084, 0.8184], ["O", 0.7886, 0.4253, 0.4501], ["Ti", 0.6987, 0.6026, 0.573], ["O", 0.9285, 0.0155, 0.7284], ["O", 0.574, 0.6654, 0.8881], ["O", 0.9817, 0.771, 0.7396], ["Ti", 0.4997, 0.7256, 0.698], ["O", 0.607, 0.4011, 0.5481], ["Ti", 0.9146, 0.353, 0.4221], ["O", 0.3778, 0.5199, 0.679], ["O", 0.6682, 0.1986, 0.5427], ["O", 0.7863, 0.7813, 0.5382], ["Ti", 0.1649, 0.3378, 0.3486], ["Ti", 0.4185, 0.795, 0.8191], ["O", 0.3502, 0.3657, 0.3571], ["Ti", 0.1081, 0.1715, 0.4748], ["O", 0.2149, 0.5063, 0.3259], ["O", 0.6461, 0.0916, 0.3422], ["O", 0.8875, 0.618, 0.554], ["O", 0.038, 0.3598, 0.6406], ["O", 0.379, 0.1028, 0.3452], ["O", 0.5645, 0.9201, 0.8579], ["O", 0.9833, 0.1895, 0.5251], ["Ti", 0.2145, 0.0775, 0.6369], ["O", 0.5179, 0.3491, 0.4271], ["O", 0.7418, 0.7083, 0.7741], ["O", 0.8913, 0.0845, 0.8397], ["Sc", 0.449, 0.0363, 0.7351], ["O", 0.2592, 0.5351, 0.5751], ["O", 0.7864, 0.3412, 0.6421], ["O", 0.5753, 0.8979, 0.4275], ["Ti", 0.4541, 0.9975, 0.3736], ["O", 0.6355, 0.6684, 0.4471], ["O", 0.4461, 0.4209, 0.7876], ["O", 0.1309, 0.1394, 0.3882], ["Ti", 0.637, 0.0394, 0.4845], ["O", 0.1915, 0.5347, 0.7428], ["O", 0.1198, 0.6914, 0.3059], ["Ti", 0.9846, 0.1894, 0.676], ["Sc", 0.5535, 0.5321, 0.3791], ["O", 0.3988, 0.1472, 0.7969], ["O", 0.296, 0.8664, 0.4153], ["Ti", 0.2746, 0.4377, 0.7561], ["O", 0.5917, 0.3204, 0.7104], ["O", 0.9757, 0.872, 0.6256], ["O", 0.522, 0.5936, 0.5597], ["O", 0.4386, 0.8429, 0.3303], ["Sc", 0.19, 0.4724, 0.4961], ["Ti", 0.1487, 0.8957, 0.7767], ["O", 0.8676, 0.2149, 0.7356], ["Ti", 0.0384, 0.1231, 0.7961], ["O", 0.1365, 0.7488, 0.5163], ["Ti", 0.6287, 0.8711, 0.347], ["Sc", 0.8376, 0.8108, 0.6943], ["Sc", 0.5147, 0.7304, 0.4964], ["O", 0.3997, 0.7712, 0.6516], ["O", 0.341, 0.6243, 0.4477], ["O", 0.546, 0.9077, 0.7458], ["O", 0.3739, 0.2452, 0.6233], ["Ti", 0.8316, 0.8087, 0.4569], ["O", 0.649, 0.1902, 0.7819], ["Ti", 0.3382, 0.2011, 0.3978], ["O", 0.8173, 0.9115, 0.395], ["O", 0.1684, 0.3206, 0.8289], ["Ti", 0.5872, 0.595, 0.8182], ["Ti", 0.6196, 0.3086, 0.4815], ["Sc", 0.1969, 0.5726, 0.6532], ["O", 0.9946, 0.9765, 0.4907], ["Sc", 0.9595, 0.0053, 0.3327], ["Sc", 0.9421, 0.6371, 0.353], ["O", 0.459, 0.9062, 0.5331], ["O", 0.2747, 0.6686, 0.8692], ["O", 0.9889, 0.8374, 0.3148], ["O", 0.5232, 0.0741, 0.6516], ["O", 0.6953, 0.9443, 0.5346], ["O", 0.0494, 0.5744, 0.4126], ["O", 0.6633, 0.8257, 0.6602], ["O", 0.7299, 0.553, 0.3316], ["Ti", 0.9762, 0.6044, 0.487], ["Sc", 0.8998, 0.9924, 0.5679], ["O", 0.8251, 0.0985, 0.6241], ["Ti", 0.8094, 0.1768, 0.3017], ["O", 0.9893, 0.4419, 0.5113], ["O", 0.2582, 0.3302, 0.5101], ["O", 0.8843, 0.3508, 0.345], ["Sc", 0.3568, 0.4234, 0.5922], ["Sc", 0.5801, 0.2669, 0.6209], ["O", 0.6877, 0.4912, 0.8314], ["O", 0.3038, 0.8666, 0.7876], ["Sc", 0.58, 0.9489, 0.6113], ["O", 0.0988, 0.6834, 0.6425], ["O", 0.1535, 0.2577, 0.7264], ["Ti", 0.0582, 0.7737, 0.5919], ["O", 0.5742, 0.6952, 0.3314], ["O", 0.884, 0.4897, 0.7578], ["O", 0.7959, 0.1772, 0.4456], ["O", 0.0837, 0.3309, 0.4245], ["O", 0.2263, 0.9644, 0.5805], ["Sc", 0.7193, 0.0524, 0.7966], ["O", 0.2374, 0.0001, 0.7073], ["O", 0.4596, 0.6565, 0.7813], ["O", 0.9168, 0.7102, 0.4335], ["Ti", 0.7815, 0.3192, 0.7218], ["Ti", 0.5386, 0.3133, 0.7871], ["O", 0.5118, 0.1071, 0.4513], ["Sc", 0.3093, 0.9485, 0.4977], ["Ti", 0.8694, 0.6238, 0.7941], ["O", 0.0093, 0.2063, 0.304], ["O", 0.2722, 0.1134, 0.4688], ["H", 0.6789, 0.2347, 0.2344], ["H", 0.0694, 0.8505, 0.2921], ["H", 0.1249, 0.6342, 0.2748], ["H", 0.7262, 0.6026, 0.297], ["H", 0.1411, 0.3569, 0.8618], ["H", 0.0924, 0.6816, 0.8545], ["H", 0.2993, 0.6523, 0.9081], ["H", 0.6232, 0.764, 0.8992]]}, "definitions": "The barrier for holes is the channel's valence edge less the insulator's, and that for electrons is the insulator's conduction edge less the channel's. By our own rule, the glass's valence edge passes over one filled level for every 20 anions, which in oxides usually puts it 0.2 to 0.7 eV under the highest, and with nitrogen can put it further. Its conduction edge passes over up to as many empty levels that are spread over fewer than ten atoms.", "run_times": ["r²SCAN and HSE06 on the channel in our DFT code, 2 runs (3 to 12 atoms): 22 to 28 s each on 16 vCPUs (AMD EPYC, Intel Xeon).", "melt, quench and vibrations of the glass with PET-MAD, 6 runs (112 atoms): 1,436 to 2,249 s each on 4 vCPUs (AMD EPYC, Intel Xeon).", "r²SCAN relaxation of the glass in our DFT code, 6 runs (112 atoms): 162 to 376 s each on 16 vCPUs (AMD EPYC, Intel Xeon).", "levels of the glass in our DFT code, once with HSE06 and twice with dielectric-dependent PBE0, 6 runs (112 atoms): 349 to 673 s each on 16 vCPUs (AMD EPYC, Intel Xeon).", "melt and quench of the film with PET-MAD, 16 runs (124 atoms): 1,989 to 2,573 s each on 4 vCPUs (AMD EPYC).", "relaxation of the sheet on the film with PET-MAD and D3, 16 runs (160 atoms): 402 to 742 s each on 4 vCPUs (AMD EPYC).", "r²SCAN+rVV10 relaxation of the stack in our DFT code, 16 runs (160 atoms): 51 to 169 s each on 16 vCPUs (AMD EPYC, Intel Xeon)."]}